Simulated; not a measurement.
{"formula": "Zr2PdAu3Al2", "space_group": "P3m1", "property": "Bader charges", "method": {"name": "r²SCAN, with Bader's analysis of the density", "program": "our DFT code", "known_error": "In our tests on over 100 crystals, our DFT code's and VASP's mean charges of an element differed by 0.01 e in the median, and by about 0.3 e at most, in perchlorates, where our DFT code's match a calculation with all the electrons."}, "notes": ["A Bader charge is not an oxidation state: in a salt it's usually smaller, and in an alloy it also counts how the atoms share the space.", "Our own script averages the atoms' charges, and gives any maximum of the density on a bond between two like atoms of a non-metal or metalloid to those atoms.", "Electrons between the atoms, as in an electride, count as an atom's unless the density has a maximum there.", "The values leave out spin–orbit coupling."], "structure": {"cell": {"a": 4.405, "c": 8.62}, "sites": [["Zr", "1a", 0, 0, 0], ["Zr", "1b", "1/3", "2/3", 0.4962], ["Pd", "1a", 0, 0, 0.3269], ["Au", "1a", 0, 0, 0.6533], ["Au", "1b", "1/3", "2/3", 0.1674], ["Au", "1b", "1/3", "2/3", 0.8403], ["Al", "1c", "2/3", "1/3", 0.2647], ["Al", "1c", "2/3", "1/3", 0.7461]], "relaxed_in": "r²SCAN", "starting_structure": "a calculated one from the Open Quantum Materials Database"}, "values": {"mean_charges_e": {"Zr": 1.78, "Pd": -1.53, "Au": -1.77, "Al": 1.64}, "mean_basin_volumes_Å3": {"Zr": 14.3, "Pd": 22.1, "Au": 25.4, "Al": 9.0}}, "ground_state": {"method": "r²SCAN", "program": "our DFT code", "energy_above_hull_meV_per_atom": 49, "magnetic_order": "none"}, "run_times": {"this_property": ["Our DFT code, r²SCAN single point with Bader charges (8 atoms, 726 k-points): 36 s on 4 vCPUs (AMD EPYC)."]}}